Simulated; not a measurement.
{"formula": "Ag2Al", "space_group": "Pnma", "property": "Bader charges", "method": {"name": "r²SCAN, with Bader's analysis of the density", "program": "our DFT code", "known_error": "In our tests on over 100 crystals, our DFT code's and VASP's mean charges of an element differed by 0.01 e in the median, and by about 0.3 e at most, in perchlorates, where our DFT code's match a calculation with all the electrons."}, "notes": ["A Bader charge is not an oxidation state: in a salt it's usually smaller, and in an alloy it also counts how the atoms share the space.", "Our own script averages the atoms' charges, and gives any maximum of the density on a bond between two like atoms of a non-metal or metalloid to those atoms.", "Electrons between the atoms, as in an electride, count as an atom's unless the density has a maximum there."], "structure": {"cell": {"a": 5.671, "b": 4.103, "c": 8.483}, "sites": [["Ag", "4c", 0.1079, 0.25, 0.2382], ["Ag", "4c", 0.1363, 0.25, 0.5786], ["Al", "4c", 0.1361, 0.25, 0.9136]], "relaxed_in": "r²SCAN", "starting_structure": "a calculated one from the Alexandria database"}, "values": {"mean_charges_e": {"Ag": -0.5, "Al": 1.0}, "mean_basin_volumes_Å3": {"Ag": 18.8, "Al": 11.7}}, "ground_state": {"method": "r²SCAN", "program": "our DFT code", "energy_above_hull_meV_per_atom": 20, "magnetic_order": "none"}, "notes_on_the_results": {"notes": ["The remaining notes are on the crystal's structure and ground state.", "Another structure of this formula, one built by analogy with a form of Ag₂Ga, in space group P-62m, lies 18 meV per atom below the crystal."]}, "run_times": {"this_property": ["Our DFT code, r²SCAN single point with Bader charges (12 atoms, 480 k-points): 13 s on 16 vCPUs (Intel Xeon)."]}}